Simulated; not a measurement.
{"formula": "Cu2CoSiO5", "space_group": "C2/m", "property": "electronic permittivity and Born charges", "method": {"name": "HSE06 perturbation theory, with the ions held, on the structure from r²SCAN+U (U = 2.3 eV on Co), in its magnetic order and averaged over that order's domains", "program": "dft", "known_error": "In our tests of HSE06 on 15 magnetic insulators, beside four in which it gave no value or didn't finish, the electronic permittivity was typically 6% from the measured one, and no crystal's mean error was much over 10%, except in two compounds of Eu, whose values were 20 and 51% too high."}, "notes": ["The indices and the reflectance, at normal incidence, hold well below the gap and above the vibrations, and the polarisability is by Clausius and Mossotti's relation. A single permittivity is a mean over directions, and the single index and the reflectance follow from the mean electronic permittivity. The principal indices are listed lowest first, and the birefringence is their spread.", "Tensors have x along a and y in the plane of a and b, and a Born tensor is that of the atom at its site's listed position, with a row for each direction of the field. An element's sites are numbered in the structure's order.", "The structure's stability wasn't tested in HSE06.", "The remaining notes are on the crystal's structure and ground state.", "r²SCAN binds monovalent Cu in oxides too weakly against divalent Cu and the metal, by about 0.1 eV for each Cu atom in our test against measurement. So it makes Cu₂O unstable against CuO and Cu, though the real one is stable.", "r²SCAN+U can choose the wrong magnetic order, or give one to a crystal that really has none."], "caution": "Some of these results are doubtful; see the notes after them.", "structure": {"cell": {"a": 9.453, "b": 6.26, "c": 7.899, "beta": 118.43}, "sites": [["Cu", "4e", 0.25, 0.25, 0], ["Cu", "4i", 0.1109, 0, 0.199], ["Co", "4h", 0, 0.2647, 0.5], ["Si", "4i", 0.2724, 0, 0.651], ["O", "4i", 0.1082, 0, 0.4378], ["O", "4i", 0.1272, 0, 0.9681], ["O", "4i", 0.4346, 0, 0.6312], ["O", "8j", 0.2464, 0.218, 0.7482]], "relaxed_in": "r²SCAN+U (U = 2.3 eV on Co)", "starting_structure": "a calculated one from the Open Quantum Materials Database"}, "values": {"electronic_permittivity": 3.6, "refractive_index": 1.9, "principal_refractive_indices": [1.856, 1.899, 1.937], "birefringence": 0.081, "reflectance_below_the_gap": 0.096, "electronic_polarisability_Å3_per_formula_unit": 11.4, "electronic_permittivity_tensor": [[3.61, 0, -0.15], [0, 3.61, 0], [-0.15, 0, 3.59]], "born_charges_e": [{"site": "Cu1", "mean": 1.84, "tensor": [[1.52, 0.87, -0.56], [0.82, 2.0, 0.3], [-0.64, 0.29, 1.99]]}, {"site": "Cu2", "mean": 2.17, "tensor": [[2.23, 0, -0.1], [0, 1.88, 0], [-0.01, 0, 2.39]]}, {"site": "Co", "mean": 2.23, "tensor": [[2.32, 0, 0.06], [0, 2.35, 0], [0.2, 0, 2.02]]}, {"site": "Si", "mean": 3.26, "tensor": [[3.42, 0, -0.12], [0, 3.45, 0], [-0.25, 0, 2.92]]}, {"site": "O1", "mean": -1.93, "tensor": [[-1.72, 0, 0.15], [0, -1.64, 0], [0.08, 0, -2.43]]}, {"site": "O2", "mean": -1.76, "tensor": [[-1.95, 0, -0.05], [0, -1.86, 0], [-0.07, 0, -1.45]]}, {"site": "O3", "mean": -1.91, "tensor": [[-2.51, 0, 0.35], [0, -1.84, 0], [0.34, 0, -1.38]]}, {"site": "O4", "mean": -1.95, "tensor": [[-1.65, 0.05, 0.13], [0.1, -2.17, -0.41], [0.18, -0.57, -2.03]]}]}, "ground_state": {"method": "r²SCAN+U", "program": "dft", "energy_above_hull_meV_per_atom": 37, "magnetic_order": "antiferromagnetic"}, "notes_on_the_results": {"notes": ["Where the gap without exact exchange is narrow or closed, as it is here, HSE06's electronic permittivity can be far off.", "The remaining notes are on the crystal's structure and ground state.", "In its magnetic order, a distortion shifts atoms by up to 0.04 Å, which is averaged out in the structure that is given.", "The crystal has moments on Cu, which has no U, and in our tests on such compounds the gap in r²SCAN+U was typically a third of HSE06's."]}, "run_times": {"this_property": ["HSE06 single point (36 atoms, 24 k-points, spin-polarised): 42 min on 16 vCPUs (AMD EPYC).", "HSE06 DFPT permittivity and Born charges with their ground state (36 atoms, 24 k-points, spin-polarised): 1.7 h on 32 vCPUs (AMD EPYC).", "Together these used 65 vCPU-hours."]}}